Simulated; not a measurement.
{"step": "CH3N(CH)CH2CN(CH3)CH3* → CH3N(C)CH2CN(CH3)CH3* + H*", "face": "Ni(111)", "about": "Part of a network of reactions for the thermal atomic layer deposition of Ni on itself. The slab was cut from the crystal at rev-vdW-DF2's lattice (a = 3.497 Å), and is 6.1 Å thick, with its lowest 50% of atoms held. It's a magnet in rev-vdW-DF2, with up to 0.7 μB on an atom, and the learned potentials that proposed its structures take no spin. In rev-vdW-DF2's tests of this slab with Cl, CO and an adatom, a finer k-mesh than the energies' moved an energy of adsorption by up to 0.01 eV (0.8%), a wider cell (where the site was the same) by 0.007 eV (0.4%), and more held layers by 0.01 eV (0.6%), where the percentages are of those energies' mean size. r²SCAN+rVV10 makes the clean slab a stronger magnet than rev-vdW-DF2 does (0.81 μB an atom against 0.65), and can stand apart on it: counted from CH₄ and H₂, it puts a C atom 0.48 eV higher, against at most 0.13 on the pure metals without spin.", "method": "Plane-wave PAW DFT in our DFT code. rev-vdW-DF2 made the structures and vibrations, from starts that learned potentials proposed, and r²SCAN+rVV10, optB88-vdW and RPBE are single points on those structures. optB88-vdW is close kin to rev-vdW-DF2, so their agreement shows little, and RPBE has no dispersion, so it binds large fragments too weakly. A star marks what is adsorbed. Each fragment is alone in its cell on a clean face, where a film that grows is crowded and rough. Energies are electronic, with no zero-point energy unless they say so. The slab is Ni64, with its lowest 32 atoms held, in a cell of 0.85 nm² by 25 Å, with a dipole correction. Its k-mesh is 2×2 shifted for structures and 3×3 shifted for energies, which are extrapolated from a Gaussian smearing of 0.2 eV. Each energy had a search for lower electronic states. rev-vdW-DF2's also tested for a magnet, and the other methods have spin only where it found one. Wavenumbers are with the slab held still, so by the reduced mass the stretch of a bond to one of its atoms is too low, by up to about half where that atom is much the lighter. Reactants and products are each at their lowest found, and apart, from runs that aren't among those timed here. Atoms count as bonded within 1.22 times the sum of their covalent radii plus 0.1 Å, and hollows of different stacking aren't told apart.", "search": "The learned potential PET-MAD began 18 scans and 40 guesses with the bonds half made, and refined the lowest, which it also tried at 24 other places. Another learned potential climbed from 32 copies of the lowest tops. DFT tried 3 of the lowest paths, and a lower one may exist. Moves between sites and conformers are taken to be faster than the step. One calculator jumped between all these structures, which is the likely cause of any warning on its trajectory's energy.", "known_errors": ["Against 15 barriers of small molecules on Ru, Rh, Ir and NiAl, derived from measurements (three are those of functionals that match molecular beams, one of them RPBE), the mean absolute error was 0.41 eV (46% of the mean size) in rev-vdW-DF2, 0.50 (55%) in r²SCAN+rVV10, 0.35 (39%) in optB88-vdW and 0.16 (18%) in RPBE. On average rev-vdW-DF2 put the 7 from the gas 0.56 eV (77%) too low, the 5 splittings on the surface 0.29 eV (31%) too low and the 3 recombinations 0.28 eV (22%) too high. In rev-vdW-DF2, 29 differences between them of over 0.2 eV (0.87 on average) were 58% off, and 86% had the right sign. So rev-vdW-DF2 missed our pass mark (0.2 eV and 25%, with differences under 50% off and 85% right in sign). RPBE met it. Trends between faces are barely tested. No measured case had a halogen, a precursor or a large ligand, or was on Mo or a silicide.", "A random 162 steps were searched again on PET-MAD alone, about three times as hard and from another seed. In rev-vdW-DF2 its top was over 0.1 eV lower (about 14% of a typical barrier) in 24, and that much higher in 11. Only 10 of the lower ones were converged saddles that lead to the products, and those were at most 0.5 eV lower.", "As a test of the program alone, VASP made r²SCAN+rVV10 single points on the same structures for 1099 steps of smaller fragments without spin. Its barriers differed from our DFT code's by a mean 0.004 eV (0.6% of their mean size), and by at most 0.03."], "outcome": "The top is a saddle that was converged on DFT's forces, with a negative curvature along its mode. DFT relaxations from its two sides gave the structures before and after it. Those could stop at 0.05 eV/Å, so either may be a shelf and no true minimum.", "top_above_the_reactants_eV": {"rev-vdW-DF2": 0.3, "r²SCAN+rVV10": 0.39, "optB88-vdW": 0.36, "RPBE": 0.24, "range": "0.15 eV, 47% of their mean size (0.09 eV without RPBE)"}, "reaction_energy_eV": {"rev-vdW-DF2": -0.5, "r²SCAN+rVV10": -0.4, "optB88-vdW": -0.46, "RPBE": -0.57, "range": "0.17 eV, 35% of their mean size (0.10 eV without RPBE)", "signs": "agree"}, "rates": {"about": "By transition-state theory, at kT/h over the highest in free energy of the top and the two sides, with no tunnelling, diffusion or count of equivalent paths. Where two fragments meet, a constant is per site, and is to be multiplied by both coverages. The adsorbate's atoms vibrate harmonically on a rigid slab, with imaginary modes and those under 50 cm⁻¹ raised to that, which understates the entropy of what is loosely bound.", "°C": [200, 300, 400], "forward": {"rev-vdW-DF2_zero_point_change_to_the_top_eV": -0.14, "rev-vdW-DF2_prefactor_over_the_top_at_300_°C_per_s": "2.7e+13", "log10_rate_constant_per_s": {"rev-vdW-DF2": [11.6, 12.0, 12.3], "r²SCAN+rVV10": [10.7, 11.2, 11.6], "optB88-vdW": [11.0, 11.5, 11.9], "RPBE": [12.3, 12.6, 12.8], "range": [1.6, 1.4, 1.2], "range_without_RPBE": [0.9, 0.8, 0.7]}}, "backward": {"rev-vdW-DF2_zero_point_change_to_the_top_eV": -0.04, "rev-vdW-DF2_prefactor_over_the_top_at_300_°C_per_s": "1.3e+13", "log10_rate_constant_per_s": {"rev-vdW-DF2": [4.9, 6.4, 7.4], "r²SCAN+rVV10": [5.0, 6.5, 7.5], "optB88-vdW": [4.7, 6.2, 7.3], "RPBE": [4.8, 6.4, 7.4], "range": [0.3, 0.3, 0.2], "range_without_RPBE": [0.3, 0.3, 0.2]}}}, "in_rev-vdW-DF2": {"apart": {"CH3N(CH)CH2CN(CH3)CH3*": "C to 2 Ni; N to 1 Ni (×2); C to 3 Ni", "CH3N(C)CH2CN(CH3)CH3*": "C to 3 Ni; C to 2 Ni; N to 1 Ni", "H*": "H to 3 Ni"}, "along_the_path": {"before": {"eV_against_the_top_on_the_structures_mesh": -0.18, "parting_C1–H2_Å": 1.16, "bonded": "C to 3 Ni; H to 1 Ni; C to 2 Ni; N to 1 Ni"}, "top": {"eV_against_the_top_on_the_structures_mesh": 0.0, "parting_C1–H2_Å": 1.57, "bonded": "C to 3 Ni; H to 1 Ni; C to 2 Ni; N to 1 Ni"}, "after": {"eV_against_the_top_on_the_structures_mesh": -0.82, "parting_C1–H2_Å": 3.03, "bonded": "C to 3 Ni; H to 3 Ni; C to 2 Ni; N to 1 Ni"}}, "at_the_top": {"bonds_to_the_slab_Å": {"C1–Ni(s)": [1.88, 1.88, 1.91], "H2–Ni(s)": [1.5], "C11–Ni(s)": [1.91, 1.93], "N12–Ni(s)": [2.02]}, "own_bonds_Å": {"C1–N3": 1.37, "N3–C4": 1.46, "N3–C8": 1.47, "C8–C11": 1.54, "C11–N12": 1.48, "N12–C13": 1.48, "N12–C17": 1.48}, "bader_charge_e": -0.53, "bader_charges_e": {"C1": 0.07, "N3": -1.03, "C4": 0.34, "C8": 0.32, "C11": -0.01, "N12": -0.93, "C13": 0.29, "C17": 0.29}, "work_function_eV": {"clean": 5.33, "with_it": 3.55}, "d_band_centre_of_the_bonded_atoms_when_clean_eV": -1.46, "moment_of_the_cell_μB": {"clean": 41.45, "with_it": 39.07}, "largest_move_of_a_slab_atom_Å": 0.16, "wavenumbers_cm-1": "708i 87 108 117 167 181 188 216 247 253 264 287 292 304 328 369 436 458 468 587 613 691 744 874 892 979 980 994 1041 1066 1085 1118 1139 1155 1187 1195 1208 1334 1366 1390 1397 1403 1414 1415 1423 1428 1436 1453 1883 2802 2879 2887 2890 2907 2955 2970 2976 3009 3013 3022", "structure_Å": "C1 0.00 0.00 1.30; H2 1.48 0.43 1.62; N3 -0.48 -0.12 2.58; C4 0.19 -0.97 3.56; H5 1.27 -0.85 3.44; H6 -0.07 -2.03 3.40; H7 -0.11 -0.66 4.57; C8 -1.95 -0.04 2.63; H9 -2.26 0.23 3.66; H10 -2.39 -1.03 2.39; C11 -2.41 0.98 1.57; N12 -2.47 2.38 2.06; C13 -3.70 2.68 2.84; H14 -3.77 3.76 2.99; H15 -4.58 2.32 2.28; H16 -3.66 2.17 3.82; C17 -1.31 2.84 2.85; H18 -1.29 2.35 3.84; H19 -0.37 2.60 2.31; H20 -1.38 3.93 2.97; Ni(s) -1.21 0.75 0.07; Ni(s) 0.03 -1.44 0.05; Ni(s) 1.31 0.71 0.15; Ni(s) -3.65 0.69 0.14; Ni(s) -2.45 2.91 0.11"}}, "run_times": ["a search for a fragment's poses with the learned potential PET-MAD (84 atoms): 1,074 s on 16 vCPUs (Intel Xeon).", "a search for a step's saddles with the learned potential PET-MAD (84 atoms): 988 s on 16 vCPUs (Intel Xeon).", "rev-vdW-DF2 search for a saddle and its ends in our DFT code, with the learned potential PET-MAD choosing the steps (84 atoms): 1,822 s on 16 vCPUs (Intel Xeon).", "rev-vdW-DF2 relaxation of a slab in our DFT code (64 atoms): 78 s on 16 vCPUs (AMD EPYC).", "rev-vdW-DF2 single point on a slab in our DFT code, with a search for lower electronic states, 3 runs (64 to 84 atoms): 123 to 509 s each on 16 vCPUs (AMD EPYC, Intel Xeon).", "r²SCAN+rVV10 single point on a slab in our DFT code, with a search for lower electronic states, 2 runs (64 to 84 atoms): 377 to 859 s each on 16 vCPUs (AMD EPYC).", "optB88-vdW single point on a slab in our DFT code, with a search for lower electronic states, 2 runs (64 to 84 atoms): 226 to 463 s each on 16 vCPUs (AMD EPYC, Intel Xeon).", "RPBE single point on a slab in our DFT code, with a search for lower electronic states, 2 runs (64 to 84 atoms): 175 to 187 s each on 16 vCPUs (AMD EPYC, Intel Xeon).", "searches for saddles and their ends with a learned potential, and not DFT (84 atoms): 19 s on one shared H100.", "rev-vdW-DF2 force constants of an adsorbate by finite differences in our DFT code, 4 runs (84 atoms): 1,017 to 1,466 s each on 16 vCPUs (AMD EPYC, Intel Xeon)."]}